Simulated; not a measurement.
{"formula": "Cu2Al2SeS3", "space_group": "C2", "property": "point defect", "of": {"defect": "Mg on Cu's site"}, "method": {"name": "r²SCAN supercell at one k-point, searched from several starting structures in PBEsol, corrected for its size, and set against HSE06's band edges", "program": "VASP 6.6.1, with our DFT code for the band edges and the permittivity, and pydefect 0.10.1 for the correction", "known_error": "Twenty donors' levels were 0.15 eV from measured ones on average, but the seven deeper than 0.1 eV were 0.4 off and the worst 1.4; formation energies were 0.5 eV off for Schottky and Frenkel pairs, nearly all in halides, and a like calculation of neutral oxygen vacancies was 0.8 eV off."}, "notes": ["Charges from +1 to −1 were calculated, in a supercell of 48 atoms whose images lie 10.0 Å apart. There, at one mean-value k-point, away from Γ, VASP relaxed ten defect structures with PBEsol, and then, with r²SCAN, the best at each charge that the defect held. A relaxation stops, often at its first step in the second functional, once it is predicted to gain under 4 meV more in the first or 8 meV in the second, and that gain is counted. One that runs out of steps may have up to 50 meV left. The size correction (after Kumagai and Oba) uses a static permittivity of 8.1 to 8.4 by axis.", "This Mg has its usual valence at a charge of +1, so at −1 the last electrons may be trapped on the host's atoms beside it, or lie in its own 3s shell. Only the nearest neighbours are listed, so longer bonds may be left out. HSE06 often makes so wide a gap too narrow, by a few tenths of an eV or, in the widest, by over 2 eV, so levels may lie further from one edge or both than is given, and one just inside the true gap may be missed. The edges' error also passes into the formation energies of charged states, and of those with a shallow or localised carrier.", "The remaining notes are on the crystal's structure and ground state.", "r²SCAN puts Cu's and Ag's filled d levels too high, so such a compound's gap is typically 0.6 to 1.1 eV too narrow, and can close."], "caution": "Some of these results are doubtful; see the notes after them.", "values": {"host_band_gap_eV": 2.85, "stable_charges": [1, -1], "transition_levels": [{"charges": "+1/-1", "above_valence_band_eV": 2.4, "below_conduction_band_eV": 0.46}], "formation_energy_with_fermi_level_at_valence_band_top_eV": {"+1": -0.58, "0": 2.13, "-1": 4.21}, "formation_energy_with_fermi_level_in_mid_gap_eV": 0.85, "growth_for_these_energies": {"favours_the_defect": "most", "chemical_potentials_from_elements_at_0_K_eV": {"Mg": -2.15, "Cu": 0.0}, "in_equilibrium_with": ["the phases into which the crystal would decompose, in its place", "elemental Cu", "solid CuAlS₂ from the Materials Project", "solid MgAl₂Se₄ (structure by analogy)"]}, "capture_of_a_carrier": {"charge_before": -1, "captures": "hole", "zero_phonon_line_eV": 2.08, "relaxation_energy_eV": 0.63, "mean_phonon_energy_meV": 32, "huang_rhys_factor": null, "classical_barrier_to_nonradiative_capture_eV": 0.83, "emission_peak_if_radiative_eV": 1.45, "emission_width_at_300_K_eV": 0.45}}, "structure": {"cell": {"a": 11.871, "b": 5.365, "c": 5.369, "beta": 116.57}, "sites": [["Cu", "4c", 0.1321, 0, 0.8676], ["Al", "4c", 0.1274, 0.5205, 0.3839], ["Se", "2a", 0, 0.2625, 0], ["S", "2b", 0, 0.7578, 0.5], ["S", "4c", 0.2501, 0.2652, 0.7413]], "relaxed_in": "r²SCAN", "starting_structure": "a calculated one from the Open Quantum Materials Database"}, "ground_state": {"method": "r²SCAN", "program": "our DFT code", "energy_above_hull_meV_per_atom": 5, "magnetic_order": "none"}, "notes_on_the_results": {"notes": ["Aligned by the mean electrostatic potential, HSE06's valence-band top lies 0.79 eV below r²SCAN's, and its conduction-band bottom 0.03 eV above r²SCAN's, whose gap is 2.03 eV with the supercell's settings. Unless it is said below, a deep level stays put while those edges move, so its depth changes by that edge's shift.", "The level (+1/−1) takes more than one electron at once (negative U), and there the charge 0 lies 0.32 eV higher.", "At a charge of +1, it has 3 S at 2.41 Å and 1 Se at 2.50 Å, where Cu had 3 S at 2.30 Å and 1 Se at 2.44 Å. At a charge of −1, it has 3 S at 2.42 to 2.55 Å, 1 Se at 2.50 Å and 1 Cu at 2.62 Å, where Cu had 3 S at 2.30 Å and 1 Se at 2.44 Å, and lies 0.4 Å off the site, and one Cu atom has moved 1.1 Å towards the defect's site.", "These energies put the crystal 5 meV per atom above its competing phases of other formulas, which is within the functional's error, so it is taken as level with them, which narrows the chemical potentials' range or fixes them.", "At a charge of −1 the defect can capture a hole from the valence-band top, which frees 2.08 eV. The atoms then move, by 12.5 amu^½ Å in mass-weighted distance, and give 0.63 eV to phonons, so the emission peaks at 1.45 eV. Of that relaxation, 0.06 eV is the correction for the cell's size, mostly for the ions' polarisation beyond it. The motion and its forces are only those within the cell. By the forces that set off that motion, the phonons' mean energy is 32 meV, and so the Huang–Rhys factor is 19. That makes the band 0.34 eV wide at half its height in the cold, and 0.45 eV at 300 K. The two states' parabolas cross 0.83 eV up, which is the classical barrier to capture without light. Any error in HSE06's gap passes into these energies. This capture is at the level (0/−1), 2.08 eV above the valence-band top and 0.77 eV below the conduction-band bottom. That isn't among the levels above, since the state at a charge of 0 misses being stable by 0.32 eV where it comes nearest. In that state, with one unpaired electron and 56% of the atoms' spin on one Al, three S and one Mg, it has 3 S at 2.41 to 2.44 Å and 1 Se at 2.65 Å, where Cu had 3 S at 2.30 Å and 1 Se at 2.44 Å, and lies 0.3 Å off the site. Stiff modes rule the phonons' mean energy, and far softer ones the atoms' motion, so that Huang–Rhys factor can't be trusted. In our tests in GaN, this method's emission peaks were 0.15 to 0.9 eV too low.", "These further numbers aren't settled. At a charge of 0 the search for a trapped electron found one that is bound by 0.29 eV, but only 14% of it lies on its leading atom. The distortion that traps the electron costs 1.03 eV, so that its light would peak at 1.53 eV.", "With the Fermi level less than 0.58 eV above the valence-band top its energy is below zero, so it would form until it had pushed the Fermi level back."]}, "run_times": {"this_property": ["Our DFT code, r²SCAN single point (8 atoms, 60 k-points): 7 s on 4 vCPUs (AMD EPYC).", "Our DFT code, HSE06 single point with band energies (8 atoms, 60 k-points, bands at 2 k-points): 55 s on 16 vCPUs (AMD EPYC).", "Our DFT code, r²SCAN single point with band energies (8 atoms, 128 k-points, bands at 4 k-points): 12 s on 4 vCPUs (AMD EPYC).", "Our DFT code, r²SCAN DFPT Γ-point phonons, permittivity and Born charges with their ground state (8 atoms, 96 k-points, further k-points of its own for the field's response): 36 s on 16 vCPUs (AMD EPYC).", "pydefect, finite-size charge corrections, 13 runs: 2 to 3 s each on 4 vCPUs (AMD EPYC), summing to 29 s.", "Its runs, timed or not, include those on the perfect crystal, and any on an element, but not those behind its hull of competing phases."]}}